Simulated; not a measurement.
{"formula": "Y3Sc", "space_group": "Imm2", "property": "magnetic ground state among collinear orders", "method": {"name": "r²SCAN", "program": "dft", "known_error": "On metals with no moment on V to Ni or in an f shell in our tests, it told rightly whether a magnet has a net moment or is an antiferromagnet in 4 of 7, gave moments to 7 of 18 that have no magnetic order, and made weak magnets' moments several times too large. Its competing phases and elements may have used any of our builds. Put on one zero, their energies agreed within 0.13 meV per atom in nine of ten, but about one magnetic run in fifty ended in another state."}, "notes": ["The moments are spins alone, and a site's is that within a sphere whose radius is about 0.4 of its atom's shortest bond.", "A label such as Y1 counts that element's sites, in the structure's order.", "The polarisation is averaged over about 0.1 eV.", "r²SCAN can give a metal moments that are too large, or that the real one lacks, and can choose the wrong order."], "caution": "Some of these results are doubtful; see the notes after them.", "values": {"magnetic_order": "ferromagnetic", "kind_of_order_is_decided_in_this_method": true, "net_moment_μB_per_formula_unit": 2.69, "magnetisation_T": 0.25, "site_moments_μB": {"Y1": 0.37, "Y2": 0.35, "Sc": 0.56}, "spin_polarisation_at_fermi_level_percent": 0, "list_of_orders": [{"order": "parallel spins", "energy_meV_per_magnetic_atom": 0}, {"order": "spins opposed in none of the Sc–Sc pairs at 3.57 Å and all of the Sc–Y1 pairs at 5.74 Å (0.3 μB on only 1/3 of the Y)", "energy_meV_per_magnetic_atom": 10.8}, {"order": "spins opposed in half of the Sc–Y2 pairs at 3.49 Å and all of the Sc–Sc pairs at 3.57 Å (0.1 μB on Y and 0.2 μB on Sc)", "energy_meV_per_magnetic_atom": 24}]}, "structure": {"cell": {"a": 3.566, "b": 11.485, "c": 6.151}, "sites": [["Y", "2a", 0, 0, 0], ["Y", "4d", 0, 0.2447, 0.3401], ["Sc", "2b", 0, 0.5, 0.0091]], "relaxed_in": "r²SCAN", "starting_structure": "a calculated one from the Alexandria database"}, "ground_state": {"method": "r²SCAN", "program": "dft", "energy_above_hull_meV_per_atom": 35}, "notes_on_the_results": {"notes": ["By their coarse meshes of k-points, the list's energies can be several meV off.", "Another structure of this formula, one built by analogy with a form of Ho₃Sc, in space group P6_3/mmc, lies 12 meV per atom below the crystal.", "This is the lowest state found from 14 collinear starts. The list's distances and energies, per Y or Sc atom, are from rougher runs with fewer k-points, on the structure relaxed from parallel spins. With the two compared states relaxed and with the full k-points, the best other state lies 9.8 meV per Y or Sc atom higher. The list leaves out further states, from +27 up."]}}